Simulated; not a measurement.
{"formula": "MnNi4Zn3", "space_group": "R-3m", "property": "Bader charges", "method": {"name": "r²SCAN, with Bader's analysis of the density", "program": "our DFT code", "known_error": "In our tests on over 100 crystals, our DFT code's and VASP's mean charges of an element differed by 0.01 e in the median, and by about 0.3 e at most, in perchlorates, where our DFT code's match a calculation with all the electrons."}, "notes": ["Sites are numbered by element in the order of the structure's list, and are given only where an element's atoms differ by 0.05 e or more.", "A Bader charge is not an oxidation state: in a salt it's usually smaller, and in an alloy it also counts how the atoms share the space.", "Our own script averages the atoms' charges, and gives any maximum of the density on a bond between two like atoms of a non-metal or metalloid to those atoms.", "Electrons between the atoms, as in an electride, count as an atom's unless the density has a maximum there.", "The remaining notes are on the crystal's structure and ground state.", "r²SCAN can give a metal moments that are too large, or that the real one lacks, and can choose the wrong order."], "structure": {"cell": {"a": 4.051, "c": 19.844}, "sites": [["Mn", "3a", 0, 0, 0], ["Ni", "6c", 0, 0, 0.1257], ["Ni", "6c", 0, 0, 0.376], ["Zn", "3b", 0, 0, 0.5], ["Zn", "6c", 0, 0, 0.2511]], "relaxed_in": "r²SCAN", "starting_structure": "a calculated one from the Alexandria database"}, "values": {"mean_charges_e": {"Mn": 0.64, "Ni": -0.31, "Zn": 0.21}, "charges_of_unlike_sites_e": {"Ni1": -0.28, "Ni2": -0.35}, "mean_basin_volumes_Å3": {"Mn": 10.7, "Ni": 12.4, "Zn": 11.3}}, "ground_state": {"method": "r²SCAN", "program": "our DFT code", "energy_above_hull_meV_per_atom": 16, "magnetic_order": "ferromagnetic"}, "run_times": {"this_property": ["Our DFT code, r²SCAN single point with Bader charges (8 atoms, 864 k-points, spin-polarised): 64 s on 4 vCPUs (AMD EPYC)."]}}